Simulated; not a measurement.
{"formula": "Ba2MgC6O6N6", "space_group": "R-3", "property": "point defect", "of": {"defect": "Ba vacancy"}, "method": {"name": "r²SCAN supercell at one k-point, searched from several starting structures in PBEsol, corrected for its size, and set against HSE06's band edges", "program": "VASP 6.6.1, with our DFT code for the band edges and the permittivity, and pydefect 0.10.1 for the correction"}, "notes": ["Charges from +4 to −2 were calculated, in a supercell of 84 atoms whose images lie 9.9 Å apart. There, at one mean-value k-point, away from Γ, VASP relaxed 39 defect structures with PBEsol, and then, with r²SCAN, the best at each charge that the defect held. A relaxation stops, often at its first step in the second functional, once it is predicted to gain under 4 meV more in the first or 8 meV in the second, and that gain is counted. One that runs out of steps may have up to 50 meV left. The size correction (after Kumagai and Oba) uses a static permittivity of 6.9 to 8.7 by axis.", "The remaining notes are on the crystal's structure and ground state.", "The gap in r²SCAN is typically 20 to 30% too narrow, by our tests."], "caution": "Some of these results are doubtful; see the notes after them.", "values": {"stable_charges": null, "transition_levels": null, "formation_energy_with_fermi_level_at_valence_band_top_eV": null, "formation_energy_with_fermi_level_in_mid_gap_eV": null}, "structure": {"cell": {"a": 6.986, "c": 16.975}, "sites": [["Ba", "6c", 0, 0, 0.216], ["Mg", "3a", 0, 0, 0], ["C", "18f", 0.0583, 0.2121, 0.5896], ["O", "18f", 0.0265, 0.7772, 0.0778], ["N", "18f", 0.0595, 0.219, 0.4101]], "relaxed_in": "r²SCAN", "starting_structure": "a measured one from the Crystallography Open Database"}, "ground_state": {"method": "r²SCAN", "program": "our DFT code", "energy_above_hull_meV_per_atom": 2, "magnetic_order": "none"}, "notes_on_the_results": {"notes": ["The band edges are HSE06's, by our DFT code, 5.7 eV apart. Aligned by the mean electrostatic potential, HSE06's valence-band top lies 0.60 eV below r²SCAN's, and its conduction-band bottom 0.37 eV above r²SCAN's, whose gap is 4.73 eV with the supercell's settings. Unless it is said below, a deep level stays put while those edges move, so its depth changes by that edge's shift.", "The defect's levels aren't settled, since at a charge of +2 the whole cell rearranged. Started from the same rearrangement, the perfect supercell gains nothing that matters in PBEsol, so the rearrangement is the defect's own, and reaches too far for this cell.", "The study goes on without counting those runs of the defect, so none of the numbers below is settled. As the Fermi level rises through the gap, the defect's charge goes from 0 to −1, then −2. (0/−1) isn't settled: at a charge of 0, a further hole may well be held like the one before it, but this method can't show by how much. (−1/−2) lies 2.04 eV above the valence-band top and 3.65 eV below the conduction-band bottom: its hole traps itself on a single N (one with 2 C neighbours). That comes from the closed shell's own orbital, counted from the band edge, which avoids the self-interaction that spreads such a carrier. This level moves with that edge, so HSE06's shift is no part of its depth. It isn't known whether the defect can turn positive.", "At a charge of −2, its 3 nearest N (at first 2.82 Å away) move by under 0.05 Å on average, its 6 nearest O (at first 2.87 to 2.93 Å away) move about 0.1 Å outwards, and its 3 nearest C (at first 3.32 Å away) move by under 0.05 Å on average. At a charge of −1 the defect has the trapped hole. 63% of its orbital is on one N, with 21% in all on two more N nearby. The first N's 2 bonds to C, of 1.34 Å, hardly change. The angle between those two bonds opens from 116° to 128°.", "Formation energy, not settled: 3.38 eV with the Fermi level in mid-gap (6.79 eV or less at the valence-band top and −2.31 eV at the conduction-band bottom), with a chemical potential, counted from the element at 0 K, of −4.16 eV for Ba, in equilibrium with elemental C, solid MgO from the Materials Project, solid BaCO₃ from the Materials Project and solid BaC₂O₂N₂ from the Materials Project. By these energies the crystal can't form from N₂ and O₂ at 1000 K and 1 bar (−1.03 eV for N and −1.10 eV for O), so the growth that needs the least of those gases is taken, whether or not it is the best. Where the energy is below zero, the defect would form until it had moved the Fermi level.", "At a charge of −1 the defect can capture an electron from the conduction-band bottom, which frees 3.65 eV. Its luminescence isn't settled, since its levels aren't, so these numbers are only for information. The atoms then move, by 2.3 amu^½ Å in mass-weighted distance, and give 0.99 eV to phonons, so the emission peaks at 2.66 eV. Of that relaxation, 0.29 eV is the correction for the cell's size, mostly for the ions' polarisation beyond it. The motion and its forces are only those within the cell. By the forces that set off that motion, the phonons' mean energy is 127 meV, and so the Huang–Rhys factor is 7.8. That makes the band 0.84 eV wide at half its height in the cold, and 0.84 eV at 300 K. The two states' parabolas cross 1.8 eV up, which is the classical barrier to capture without light. Any error in HSE06's gap passes into these energies.", "At a charge of +2 at least one starting structure didn't settle, or rearranged the whole cell, and is left out. At a charge of 0 or above, the vacancy's holes can bond the anions around it in many ways. So further starting structures brought those anions together, or moved one towards the empty site. The most promising new structures, if any, were also relaxed in r²SCAN, and count where it finds them clearly lower. A still lower one isn't ruled out.", "These further numbers aren't settled. A state at a charge of +2 isn't counted, since the whole cell rearranged. If it is counted, then by r²SCAN's own states, at +4, +3, +2, +1, 0, −1 and −2, without the trapped one, the metastable (0/−1) lies 1.12 eV above the valence-band top, and (+2/−2) lies 1.53 eV above the valence-band top. A carrier in a wide orbital is counted from its band edge there, and moves with it from r²SCAN to HSE06. The energy of so spread a hole depends on the cell. At its one k-point, the perfect crystal's highest filled level lies 0.03 eV below the valence-band top."], "on_the_method": {"known_error": "This sort of defect wasn't checked systematically, but donors' levels deeper than 0.1 eV were 0.4 eV from measured ones on average, and anion vacancies' 0.6 eV; formation energies were 0.5 eV off for Schottky and Frenkel pairs, nearly all in halides, and a like calculation of neutral oxygen vacancies was 0.8 eV off."}}, "run_times": {"this_property": ["Our DFT code, r²SCAN single point (21 atoms, 50 k-points): 9 s on 4 vCPUs (AMD EPYC).", "Our DFT code, HSE06 single point with band energies (21 atoms, 3×3×3 k-mesh, bands at 2 k-points): 35 s on 16 vCPUs (AMD EPYC).", "Our DFT code, r²SCAN single point with band energies (21 atoms, 98 k-points, bands at 4 k-points): 12 s on 4 vCPUs (AMD EPYC).", "Our DFT code, r²SCAN DFPT Γ-point phonons, permittivity and Born charges with their ground state (21 atoms, 50 k-points, further k-points of its own for the field's response): 28 s on 16 vCPUs (AMD EPYC).", "pydefect, finite-size charge corrections, 46 runs: 2 to 5 s each on 4 vCPUs, summing to 1.9 min.", "Its runs, timed or not, include those on the perfect crystal, and any on an element, but not those behind its hull of competing phases."]}}